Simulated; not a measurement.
{"formula": "LaPd4Ga2Al", "space_group": "R-3m", "property": "Bader charges", "method": {"name": "r²SCAN, with Bader's analysis of the density", "program": "our DFT code", "known_error": "In our tests on over 100 crystals, our DFT code's and VASP's mean charges of an element differed by 0.01 e in the median, and by about 0.3 e at most, in perchlorates, where our DFT code's match a calculation with all the electrons."}, "notes": ["Sites are numbered by element in the order of the structure's list, and are given only where an element's atoms differ by 0.05 e or more.", "A Bader charge is not an oxidation state: in a salt it's usually smaller, and in an alloy it also counts how the atoms share the space.", "Our own script averages the atoms' charges, and gives any maximum of the density on a bond between two like atoms of a non-metal or metalloid to those atoms.", "Electrons between the atoms, as in an electride, count as an atom's unless the density has a maximum there."], "values": {"mean_charges_e": {"La": 1.58, "Pd": -1.06, "Ga": 0.37, "Al": 1.91}, "charges_of_unlike_sites_e": {"Pd1": -0.94, "Pd2": -1.17}, "mean_basin_volumes_Å3": {"La": 22.5, "Pd": 20.9, "Ga": 14.7, "Al": 6.1}}, "structure": {"cell": {"a": 4.302, "c": 26.456}, "sites": [["La", "3a", 0, 0, 0], ["Pd", "6c", 0, 0, 0.1367], ["Pd", "6c", 0, 0, 0.4061], ["Ga", "6c", 0, 0, 0.2397], ["Al", "3b", 0, 0, 0.5]], "relaxed_in": "r²SCAN", "starting_structure": "a calculated one from the Alexandria database"}, "ground_state": {"method": "r²SCAN", "program": "our DFT code", "energy_above_hull_meV_per_atom": 61, "magnetic_order": "none"}, "run_times": {"this_property": ["Our DFT code, r²SCAN single point with Bader charges (8 atoms, 722 k-points): 31 s on 4 vCPUs (Intel Xeon)."]}}